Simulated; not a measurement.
{"formula": "Nb2CBi2", "space_group": "R-3m", "property": "one free layer's structure and bands, and the energy to peel it off the crystal", "method": {"name": "r²SCAN+rVV10", "program": "dft", "known_error": "In our tests its exfoliation energies lay within the wide scatter of measurements for three crystals and 35% under the one measurement for a fourth, and of gapless layers only graphene has been compared, whose work function it put 0.3 eV too low."}, "notes": ["The layer's values leave out spin–orbit coupling.", "The layer was relaxed with about 14 Å of vacuum between its images, keeping its symmetry, and wasn't tested for distortions or unstable vibrations. Its cell is converged to about 0.3% by its stress, with any steps made between relaxations in fixed cells.", "The space group and the ground state are the bulk crystal's, as are the sizes of the errors in the later notes, though their warnings about the method hold for the layer too."], "caution": "Some of these results are doubtful; see the notes after them.", "values": {"exfoliation_energy_meV_per_Å2": 25.7, "exfoliation_energy_meV_per_atom": 49, "exfoliation_energy_from_a_better_stacking_meV_per_Å2": 28.3, "layer_band_gap_eV": 0.0, "layer_states_at_fermi_level_per_eV_per_atom": 0.48, "layer_work_function_eV": 4.15, "layer_magnetic_order": "none", "layer_thickness_between_outermost_nuclei_Å": 7.03, "layer_strain_when_freed_percent": -0.2, "layer_spacing_in_the_crystal_Å": 10.85, "shortest_contact_between_layers_Å": 4.29}, "structure": {"free_layer": {"layer_group_in_its_standard_setting": "p-3m1", "cell": {"a": 3.32, "b": 3.32, "gamma": 120.0}, "columns": ["element", "x", "y", "height_Å"], "atoms": [["Nb", 0.6667, 0.3333, -1.105], ["Nb", 0.3333, 0.6667, 1.105], ["C", 0.0, 0.0, 0.0], ["Bi", 0.3333, 0.6667, -3.513], ["Bi", 0.6667, 0.3333, 3.513]], "relaxed_in": "r²SCAN+rVV10"}, "bulk_crystal": {"cell": {"a": 3.327, "c": 32.557}, "sites": [["Nb", "6c", 0, 0, 0.367], ["C", "3a", 0, 0, 0], ["Bi", "6c", 0, 0, 0.2255]], "relaxed_in": "r²SCAN+rVV10", "starting_structure": "a calculated one, made by putting other elements into a structure from the Materials Project or the Crystallography Open Database and relaxing it with the learned potential PET-OMat"}}, "ground_state": {"method": "r²SCAN+rVV10", "program": "dft", "energy_above_hull_meV_per_atom": 28, "magnetic_order": "none"}, "notes_on_the_results": {"notes": ["By an estimate from runs of rigid layers, the crystal would gain 2.7 meV/Å² by sliding its layers to another stacking.", "The shortest contact between the crystal's layers is Bi–Bi, which may be partly a chemical bond, unlike those in the van der Waals crystals of our tests."]}, "run_times": {"this_property": ["r²SCAN+rVV10 single point, 8 runs (5 atoms): from 11 s (289 k-points, cell with vacuum) to 39 s (1,734 k-points) on 4 vCPUs (AMD EPYC), summing to 2.7 min.", "r²SCAN+rVV10 single point (5 atoms, 1,734 k-points): 14 s on 16 vCPUs (AMD EPYC).", "r²SCAN+rVV10 relaxation in a fixed cell, 3 runs (5 atoms, 289 k-points, cell with vacuum): from 7 s (3 steps) to 7 s (5 steps) on 16 vCPUs (AMD EPYC), summing to 21 s.", "r²SCAN+rVV10 single point with band energies (5 atoms, 289 k-points, bands at 172 k-points, cell with vacuum): 9 s on 16 vCPUs (AMD EPYC).", "Together these used 23 vCPU-minutes."]}}